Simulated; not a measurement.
{"material": "amorphous NbTaO₅ on GaN", "family": "amorphous insulators on GaN and silicon carbide", "design": {"channel": "GaN", "host": "Nb", "guest": "Ta", "share": 0.5, "nitrogen": 0}, "what": "one periodic stack of amorphous NbTaO₅ and GaN(0001), with two interfaces", "formula": "Ga120Nb15Ta15H18N120O84", "method": "Quenched from the melt with the learned potential PET-MAD, and partly relaxed in r²SCAN with the channel's inner planes held. The barriers use this stack's line-up, HSE06 edges for the channel, and dielectric-dependent PBE0 edges for the vibrating glass. The channel is two mirrored halves, whose backs are capped with hydrogen and face each other across a gap.", "check_against_measurements": {"summary": "Barriers for holes were compared with 18 photoemission values from three groups, mostly of simple oxides on GaN. A change of insulator within one group's values was 0.63 eV off, against 1.03 eV for predicting no change, but among the metal oxides alone it was hardly better than predicting no change. Barriers for electrons failed the same check (1.6 eV off, no better than no change), and oxynitrides, the interface's own dipole and the other properties are unchecked.", "properties": {"barrier for holes": {"bar": "missed, with an error in a change of 0.63 eV, where 0.5 was allowed and predicting no change gives 1.03", "least_change_taken_as_resolved": "0.65 eV"}}, "failed": {"barrier for electrons": "an error in a change of 1.63 eV, against a bar of 0.50 and 1.60 for predicting no change"}}, "known_limit": "Against 12 measured cases on GaN and SiC, ten of this method's conduction edges were within about 0.8 eV, as often high as low. MgO's was about 3 eV too low, and that of an oxide of Al and Ti 1.5 eV too high. So a change in the barrier for electrons between insulators was no better than predicting none.", "caveats": ["By our own rule, a cell is partly crystallised if its cations' strongest Bragg peak is over half a perfect crystal's. Glassy ones have 0.15 to 0.4 of it, and some lie between.", "The hybrid's gaps of these glasses can miss those of real films by about 2 eV either way. Silica's is 9.9 eV against a measured 8.9 (Afanas'ev and Stesmans, 2000), and MgO's barriers on GaN are 2.3 eV for holes and 0.1 for electrons, against a measured 1.2 and 2.8 (Supardan and colleagues, 2019)."], "against_photoemission": "This very pair wasn't compared. In the check's Ta₂O₅ on GaN, the insulator's conduction edge over the channel's valence edge is 0.78 eV above one group's measured value, and the barrier for holes is 0.44 eV above one group's measured value. This design may miss by another amount.", "quench_ps": 13.8, "partly_crystallised": false, "strongest_bragg_peak_of_the_cations": 0.233, "barriers_ev": {"electrons": 0.765, "holes": 1.172}, "r2scan_gap_at_one_k_point_ev": 1.984, "largest_force_left_ev_angstrom": 0.082, "structure_from_learned_potential": {"lattice_angstrom": [[9.567, 5.524, 0.0], [-9.567, 5.524, 0.0], [0.0, 0.0, 48.801]], "sites_fractional": [["Ga", 0.0022, 0.5038, 0.5727], ["Ga", 0.1666, 0.8339, 0.5724], ["Ga", 0.0027, 0.0024, 0.5752], ["Ga", 0.1684, 0.3346, 0.5758], ["Ga", 0.3332, 0.6683, 0.5751], ["Ga", 0.3331, 0.1664, 0.5748], ["Ga", 0.5034, 0.506, 0.5768], ["Ga", 0.6692, 0.8368, 0.5753], ["Ga", 0.5014, 0.0052, 0.5748], ["Ga", 0.6666, 0.3363, 0.5751], ["Ga", 0.8337, 0.6685, 0.5742], ["Ga", 0.8359, 0.1702, 0.5765], ["N", 0.1686, 0.6683, 0.5608], ["N", 0.3339, 0.0021, 0.5607], ["N", 0.1693, 0.1696, 0.5613], ["N", 0.335, 0.5021, 0.5628], ["N", 0.5007, 0.8365, 0.5628], ["N", 0.4997, 0.336, 0.5631], ["N", 0.6674, 0.6697, 0.5611], ["N", 0.8359, 0.005, 0.5627], ["N", 0.6694, 0.17, 0.5621], ["N", 0.8331, 0.5021, 0.5611], ["N", 1.0, 0.8348, 0.5615], ["N", 0.0026, 0.3349, 0.562], ["Ga", 0.1673, 0.6667, 0.5212], ["Ga", 0.3338, 0.0009, 0.5213], ["Ga", 0.1671, 0.1671, 0.5219], ["Ga", 0.3337, 0.4999, 0.5225], ["Ga", 0.5002, 0.8337, 0.5223], ["Ga", 0.4999, 0.334, 0.5224], ["Ga", 0.6663, 0.6668, 0.5218], ["Ga", 0.8338, 0.0009, 0.5224], ["Ga", 0.6675, 0.1672, 0.5221], ["Ga", 0.8329, 0.5003, 0.5215], ["Ga", 0.9995, 0.8336, 0.5216], ["Ga", 0.0004, 0.3326, 0.522], ["N", 0.0, 0.5, 0.5086], ["N", 0.1667, 0.8333, 0.5086], ["N", 0.0, 0.0, 0.5086], ["N", 0.1667, 0.3333, 0.5086], ["N", 0.3333, 0.6667, 0.5086], ["N", 0.3333, 0.1667, 0.5086], ["N", 0.5, 0.5, 0.5086], ["N", 0.6667, 0.8333, 0.5086], ["N", 0.5, 0.0, 0.5086], ["N", 0.6667, 0.3333, 0.5086], ["N", 0.8333, 0.6667, 0.5086], ["N", 0.8333, 0.1667, 0.5086], ["Ga", 0.0, 0.5, 0.4685], ["Ga", 0.1667, 0.8333, 0.4685], ["Ga", 0.0, 0.0, 0.4685], ["Ga", 0.1667, 0.3333, 0.4685], ["Ga", 0.3333, 0.6667, 0.4685], ["Ga", 0.3333, 0.1667, 0.4685], ["Ga", 0.5, 0.5, 0.4685], ["Ga", 0.6667, 0.8333, 0.4685], ["Ga", 0.5, 0.0, 0.4685], ["Ga", 0.6667, 0.3333, 0.4685], ["Ga", 0.8333, 0.6667, 0.4685], ["Ga", 0.8333, 0.1667, 0.4685], ["N", 0.1667, 0.6667, 0.4554], ["N", 0.3333, 1.0, 0.4554], ["N", 0.1667, 0.1667, 0.4554], ["N", 0.3333, 0.5, 0.4554], ["N", 0.5, 0.8333, 0.4554], ["N", 0.5, 0.3333, 0.4554], ["N", 0.6667, 0.6667, 0.4554], ["N", 0.8333, 1.0, 0.4554], ["N", 0.6667, 0.1667, 0.4554], ["N", 0.8333, 0.5, 0.4554], ["N", 0.0, 0.8333, 0.4554], ["N", 1.0, 0.3333, 0.4554], ["Ga", 0.1667, 0.6667, 0.4153], ["Ga", 0.3333, 1.0, 0.4153], ["Ga", 0.1667, 0.1667, 0.4153], ["Ga", 0.3333, 0.5, 0.4153], ["Ga", 0.5, 0.8333, 0.4153], ["Ga", 0.5, 0.3333, 0.4153], ["Ga", 0.6667, 0.6667, 0.4153], ["Ga", 0.8333, 1.0, 0.4153], ["Ga", 0.6667, 0.1667, 0.4153], ["Ga", 0.8333, 0.5, 0.4153], ["Ga", 0.0, 0.8333, 0.4153], ["Ga", 1.0, 0.3333, 0.4153], ["N", 0.0, 0.5, 0.4022], ["N", 0.1667, 0.8333, 0.4022], ["N", 0.0, 0.0, 0.4022], ["N", 0.1667, 0.3333, 0.4022], ["N", 0.3333, 0.6667, 0.4022], ["N", 0.3333, 0.1667, 0.4022], ["N", 0.5, 0.5, 0.4022], ["N", 0.6667, 0.8333, 0.4022], ["N", 0.5, 0.0, 0.4022], ["N", 0.6667, 0.3333, 0.4022], ["N", 0.8333, 0.6667, 0.4022], ["N", 0.8333, 0.1667, 0.4022], ["Ga", 0.0, 0.5, 0.3621], ["Ga", 0.1667, 0.8333, 0.3621], ["Ga", 0.0, 0.0, 0.3621], ["Ga", 0.1667, 0.3333, 0.3621], ["Ga", 0.3333, 0.6667, 0.3621], ["Ga", 0.3333, 0.1667, 0.3621], ["Ga", 0.5, 0.5, 0.3621], ["Ga", 0.6667, 0.8333, 0.3621], ["Ga", 0.5, 0.0, 0.3621], ["Ga", 0.6667, 0.3333, 0.3621], ["Ga", 0.8333, 0.6667, 0.3621], ["Ga", 0.8333, 0.1667, 0.3621], ["N", 0.1667, 0.6667, 0.3489], ["N", 0.3333, 1.0, 0.3489], ["N", 0.1667, 0.1667, 0.3489], ["N", 0.3333, 0.5, 0.3489], ["N", 0.5, 0.8333, 0.3489], ["N", 0.5, 0.3333, 0.3489], ["N", 0.6667, 0.6667, 0.3489], ["N", 0.8333, 1.0, 0.3489], ["N", 0.6667, 0.1667, 0.3489], ["N", 0.8333, 0.5, 0.3489], ["N", 0.0, 0.8333, 0.3489], ["N", 1.0, 0.3333, 0.3489], ["H", 0.3333, 1.0, 0.328], ["H", 0.1667, 0.1667, 0.328], ["H", 0.3333, 0.5, 0.328], ["H", 0.5, 0.8333, 0.328], ["H", 0.6667, 0.6667, 0.328], ["H", 0.6667, 0.1667, 0.328], ["H", 0.8333, 0.5, 0.328], ["H", 0.0, 0.8333, 0.328], ["H", 1.0, 0.3333, 0.328], ["Ga", 0.0028, 0.5012, 0.9983], ["Ga", 0.168, 0.834, 0.0018], ["Ga", 0.002, 0.0021, 0.9994], ["Ga", 0.1667, 0.3359, 0.0023], ["Ga", 0.3349, 0.6696, 0.0021], ["Ga", 0.3328, 0.1684, 0.0012], ["Ga", 0.4989, 0.4982, 0.0037], ["Ga", 0.6638, 0.8303, 0.9999], ["Ga", 0.5023, 0.002, 0.0009], ["Ga", 0.6621, 0.3274, 0.9994], ["Ga", 0.8328, 0.6691, 0.9979], ["Ga", 0.8329, 0.1668, 0.0017], ["N", 0.1653, 0.6655, 0.0137], ["N", 0.3343, 0.0024, 0.0136], ["N", 0.1659, 0.1675, 0.014], ["N", 0.3315, 0.5019, 0.0147], ["N", 0.5017, 0.836, 0.0142], ["N", 0.5003, 0.3315, 0.014], ["N", 0.6689, 0.6662, 0.0137], ["N", 0.8332, 0.9977, 0.0123], ["N", 0.6663, 0.1662, 0.0144], ["N", 0.8324, 0.4997, 0.0104], ["N", 0.9999, 0.8342, 0.0122], ["N", 0.9993, 0.3357, 0.0134], ["Ga", 0.1661, 0.6658, 0.0534], ["Ga", 0.334, 0.0005, 0.0534], ["Ga", 0.1665, 0.1664, 0.0536], ["Ga", 0.3328, 0.5004, 0.0542], ["Ga", 0.5008, 0.8341, 0.0536], ["Ga", 0.5004, 0.3325, 0.0537], ["Ga", 0.668, 0.6674, 0.0534], ["Ga", 0.8333, 0.9994, 0.0528], ["Ga", 0.6663, 0.1666, 0.0536], ["Ga", 0.8333, 0.5001, 0.0519], ["Ga", 0.9995, 0.8334, 0.0528], ["Ga", 0.9998, 0.3343, 0.0533], ["N", 0.0, 0.5, 0.0663], ["N", 0.1667, 0.8333, 0.0663], ["N", 0.0, 0.0, 0.0663], ["N", 0.1667, 0.3333, 0.0663], ["N", 0.3333, 0.6667, 0.0663], ["N", 0.3333, 0.1667, 0.0663], ["N", 0.5, 0.5, 0.0663], ["N", 0.6667, 0.8333, 0.0663], ["N", 0.5, 0.0, 0.0663], ["N", 0.6667, 0.3333, 0.0663], ["N", 0.8333, 0.6667, 0.0663], ["N", 0.8333, 0.1667, 0.0663], ["Ga", 0.0, 0.5, 0.1064], ["Ga", 0.1667, 0.8333, 0.1064], ["Ga", 0.0, 0.0, 0.1064], ["Ga", 0.1667, 0.3333, 0.1064], ["Ga", 0.3333, 0.6667, 0.1064], ["Ga", 0.3333, 0.1667, 0.1064], ["Ga", 0.5, 0.5, 0.1064], ["Ga", 0.6667, 0.8333, 0.1064], ["Ga", 0.5, 0.0, 0.1064], ["Ga", 0.6667, 0.3333, 0.1064], ["Ga", 0.8333, 0.6667, 0.1064], ["Ga", 0.8333, 0.1667, 0.1064], ["N", 0.1667, 0.6667, 0.1196], ["N", 0.3333, 1.0, 0.1196], ["N", 0.1667, 0.1667, 0.1196], ["N", 0.3333, 0.5, 0.1196], ["N", 0.5, 0.8333, 0.1196], ["N", 0.5, 0.3333, 0.1196], ["N", 0.6667, 0.6667, 0.1196], ["N", 0.8333, 1.0, 0.1196], ["N", 0.6667, 0.1667, 0.1196], ["N", 0.8333, 0.5, 0.1196], ["N", 0.0, 0.8333, 0.1196], ["N", 1.0, 0.3333, 0.1196], ["Ga", 0.1667, 0.6667, 0.1597], ["Ga", 0.3333, 1.0, 0.1597], ["Ga", 0.1667, 0.1667, 0.1597], ["Ga", 0.3333, 0.5, 0.1597], ["Ga", 0.5, 0.8333, 0.1597], ["Ga", 0.5, 0.3333, 0.1597], ["Ga", 0.6667, 0.6667, 0.1597], ["Ga", 0.8333, 1.0, 0.1597], ["Ga", 0.6667, 0.1667, 0.1597], ["Ga", 0.8333, 0.5, 0.1597], ["Ga", 0.0, 0.8333, 0.1597], ["Ga", 1.0, 0.3333, 0.1597], ["N", 0.0, 0.5, 0.1728], ["N", 0.1667, 0.8333, 0.1728], ["N", 0.0, 0.0, 0.1728], ["N", 0.1667, 0.3333, 0.1728], ["N", 0.3333, 0.6667, 0.1728], ["N", 0.3333, 0.1667, 0.1728], ["N", 0.5, 0.5, 0.1728], ["N", 0.6667, 0.8333, 0.1728], ["N", 0.5, 0.0, 0.1728], ["N", 0.6667, 0.3333, 0.1728], ["N", 0.8333, 0.6667, 0.1728], ["N", 0.8333, 0.1667, 0.1728], ["Ga", 0.0, 0.5, 0.2129], ["Ga", 0.1667, 0.8333, 0.2129], ["Ga", 0.0, 0.0, 0.2129], ["Ga", 0.1667, 0.3333, 0.2129], ["Ga", 0.3333, 0.6667, 0.2129], ["Ga", 0.3333, 0.1667, 0.2129], ["Ga", 0.5, 0.5, 0.2129], ["Ga", 0.6667, 0.8333, 0.2129], ["Ga", 0.5, 0.0, 0.2129], ["Ga", 0.6667, 0.3333, 0.2129], ["Ga", 0.8333, 0.6667, 0.2129], ["Ga", 0.8333, 0.1667, 0.2129], ["N", 0.1667, 0.6667, 0.226], ["N", 0.3333, 1.0, 0.226], ["N", 0.1667, 0.1667, 0.226], ["N", 0.3333, 0.5, 0.226], ["N", 0.5, 0.8333, 0.226], ["N", 0.5, 0.3333, 0.226], ["N", 0.6667, 0.6667, 0.226], ["N", 0.8333, 1.0, 0.226], ["N", 0.6667, 0.1667, 0.226], ["N", 0.8333, 0.5, 0.226], ["N", 0.0, 0.8333, 0.226], ["N", 1.0, 0.3333, 0.226], ["H", 0.3333, 1.0, 0.2469], ["H", 0.1667, 0.1667, 0.2469], ["H", 0.3333, 0.5, 0.2469], ["H", 0.5, 0.8333, 0.2469], ["H", 0.6667, 0.6667, 0.2469], ["H", 0.6667, 0.1667, 0.2469], ["H", 0.8333, 0.5, 0.2469], ["H", 0.0, 0.8333, 0.2469], ["H", 1.0, 0.3333, 0.2469], ["O", 0.3209, 0.5094, 0.9231], ["O", 0.8143, 0.8735, 0.8281], ["O", 0.0457, 0.1109, 0.664], ["O", 0.8369, 0.8246, 0.6601], ["Ta", 0.7177, 0.2089, 0.9376], ["O", 0.3371, 0.3112, 0.6562], ["O", 0.688, 0.3495, 0.6131], ["O", 0.8837, 0.1819, 0.8113], ["Ta", 0.4865, 0.6271, 0.9444], ["Ta", 0.4498, 0.4899, 0.6692], ["Ta", 0.2989, 0.5934, 0.8905], ["O", 0.6211, 0.784, 0.8671], ["O", 0.1938, 0.0003, 0.6574], ["Nb", 0.8104, 0.7088, 0.9225], ["Nb", 0.005, 0.9231, 0.6765], ["O", 0.7721, 0.3096, 0.76], ["O", 0.9832, 0.9818, 0.7121], ["O", 0.0857, 0.2821, 0.7113], ["O", 0.9826, 0.142, 0.7649], ["O", 0.6374, 0.5516, 0.6637], ["O", 0.8407, 0.2023, 0.6145], ["O", 0.8391, 0.7004, 0.9602], ["O", 0.8108, 0.7072, 0.8806], ["O", 0.3745, 0.0961, 0.7835], ["Nb", 0.7235, 0.421, 0.7461], ["O", 0.7797, 0.0566, 0.8728], ["O", 0.1313, 0.838, 0.8058], ["O", 0.6514, 0.0413, 0.918], ["O", 0.6204, 0.598, 0.9219], ["O", 0.1981, 0.8303, 0.9646], ["O", 0.52, 0.3225, 0.7457], ["O", 0.3576, 0.4961, 0.8692], ["Ta", 0.1683, 0.1704, 0.6338], ["O", 0.3286, 0.7026, 0.8022], ["O", 0.8159, 0.1785, 0.9649], ["O", 0.2092, 0.0775, 0.7466], ["O", 0.8707, 0.3449, 0.9188], ["O", 0.8333, 0.5054, 0.7148], ["O", 0.846, 0.6577, 0.8252], ["Nb", 0.2042, 0.9312, 0.7732], ["O", 0.2606, 0.3216, 0.7468], ["O", 0.4929, 0.676, 0.6552], ["Nb", 0.1503, 0.1909, 0.9419], ["Nb", 0.2077, 0.6187, 0.7724], ["O", 0.1827, 0.8348, 0.6104], ["O", 0.8094, 0.8843, 0.9175], ["O", 0.1293, 0.6231, 0.66], ["O", 0.3183, 0.1745, 0.963], ["O", 0.4641, 0.4848, 0.9671], ["O", 0.3691, 0.8686, 0.6568], ["O", 0.1227, 0.4232, 0.7807], ["O", 0.5298, 0.6402, 0.8238], ["O", 0.0246, 0.1402, 0.8452], ["O", 0.0289, 0.5183, 0.9605], ["Nb", 0.4652, 0.7622, 0.831], ["O", 0.6258, 0.2815, 0.9625], ["O", 0.4484, 0.3773, 0.8], ["O", 0.0219, 0.5883, 0.7808], ["Ta", 0.6752, 0.906, 0.8985], ["O", 0.5891, 0.2509, 0.9127], ["Nb", 0.994, 0.5746, 0.6894], ["Ta", 0.7196, 0.6805, 0.848], ["O", 0.766, 0.5664, 0.772], ["O", 0.1035, 0.4833, 0.8905], ["O", 0.1858, 0.1748, 0.7956], ["O", 0.484, 0.7706, 0.9135], ["O", 0.4935, 0.9955, 0.9628], ["O", 0.0204, 0.759, 0.6891], ["O", 0.3169, 0.1409, 0.6135], ["Ta", 0.9355, 0.6909, 0.7905], ["O", 0.4239, 0.4748, 0.7074], ["O", 0.0343, 0.0233, 0.6119], ["O", 0.6818, 0.8332, 0.6126], ["O", 0.0301, 0.033, 0.9614], ["O", 0.8693, 0.4127, 0.6665], ["O", 0.2178, 0.6963, 0.9174], ["Ta", 0.3165, 0.681, 0.6497], ["O", 0.1571, 0.3255, 0.9642], ["O", 0.4813, 0.026, 0.6116], ["O", 0.5868, 0.4886, 0.8525], ["O", 0.5313, 0.538, 0.6137], ["Nb", 0.4211, 0.1713, 0.9296], ["O", 0.0905, 0.9746, 0.8816], ["Ta", 0.3378, 0.8407, 0.9434], ["O", 0.3024, 0.2206, 0.9121], ["Nb", 0.1373, 0.1443, 0.875], ["O", 0.2273, 0.3952, 0.825], ["O", 0.9889, 0.5, 0.6105], ["O", 0.0618, 0.1872, 0.909], ["Nb", 0.3665, 0.2552, 0.7697], ["O", 0.2467, 0.8048, 0.7573], ["Nb", 0.8073, 0.0316, 0.8355], ["Ta", 0.0805, 0.142, 0.7354], ["O", 0.8238, 0.6742, 0.6118], ["O", 0.272, 0.5175, 0.6767], ["Nb", 0.3999, 0.4052, 0.8368], ["O", 0.605, 0.9465, 0.8256], ["O", 0.313, 0.5961, 0.7445], ["O", 0.9957, 0.8388, 0.7656], ["O", 0.6271, 0.784, 0.9638], ["Nb", 0.2429, 0.4622, 0.7151], ["Ta", 0.0233, 0.5322, 0.9226], ["Ta", 0.3155, 0.9712, 0.6311], ["O", 0.106, 0.5421, 0.7133], ["Nb", 0.8436, 0.3595, 0.6288], ["O", 0.3565, 0.6927, 0.964], ["Ta", 0.6906, 0.6908, 0.6317], ["Ta", 0.0814, 0.2606, 0.8014], ["O", 0.3575, 0.742, 0.8618], ["O", 0.3104, 0.6576, 0.6128], ["O", 0.1717, 0.3157, 0.6134], ["O", 0.3158, 0.2341, 0.8548], ["O", 0.3477, 0.988, 0.919], ["O", 0.9301, 0.6274, 0.9159]]}, "structure_after_r2scan": {"lattice_angstrom": [[9.567, 5.524, 0.0], [-9.567, 5.524, 0.0], [0.0, 0.0, 48.801]], "sites_fractional": [["Ga", 0.0002, 0.5, 0.5726], ["Ga", 0.1655, 0.831, 0.5723], ["Ga", 0.0017, 0.9995, 0.5748], ["Ga", 0.1671, 0.331, 0.5757], ["Ga", 0.3317, 0.6646, 0.5751], ["Ga", 0.3317, 0.163, 0.5749], ["Ga", 0.5021, 0.5022, 0.5759], ["Ga", 0.6676, 0.8328, 0.5754], ["Ga", 0.5001, 0.0022, 0.5746], ["Ga", 0.6658, 0.3335, 0.5745], ["Ga", 0.8322, 0.6657, 0.5743], ["Ga", 0.8344, 0.1669, 0.5758], ["N", 0.1673, 0.6651, 0.5609], ["N", 0.3326, 0.9992, 0.5607], ["N", 0.1686, 0.1668, 0.5612], ["N", 0.3334, 0.4989, 0.5626], ["N", 0.4993, 0.8332, 0.5628], ["N", 0.4982, 0.3322, 0.5628], ["N", 0.6667, 0.6671, 0.5609], ["N", 0.8342, 0.0011, 0.5625], ["N", 0.6679, 0.1669, 0.5618], ["N", 0.8322, 0.4999, 0.561], ["N", 0.9989, 0.8318, 0.5614], ["N", 0.0018, 0.332, 0.5618], ["Ga", 0.1671, 0.6664, 0.5212], ["Ga", 0.3337, 0.0007, 0.5213], ["Ga", 0.1672, 0.167, 0.5218], ["Ga", 0.3334, 0.4995, 0.5224], ["Ga", 0.5001, 0.8333, 0.5223], ["Ga", 0.4996, 0.3334, 0.5223], ["Ga", 0.6665, 0.6667, 0.5217], ["Ga", 0.8334, 0.0003, 0.5223], ["Ga", 0.6672, 0.1668, 0.522], ["Ga", 0.8328, 0.5003, 0.5215], ["Ga", 0.9993, 0.8332, 0.5216], ["Ga", 0.0004, 0.3324, 0.5219], ["N", 0.0, 0.5, 0.5086], ["N", 0.1667, 0.8333, 0.5086], ["N", 0.0, 0.0, 0.5086], ["N", 0.1667, 0.3333, 0.5086], ["N", 0.3333, 0.6667, 0.5086], ["N", 0.3333, 0.1667, 0.5086], ["N", 0.5, 0.5, 0.5086], ["N", 0.6667, 0.8333, 0.5086], ["N", 0.5, 0.0, 0.5086], ["N", 0.6667, 0.3333, 0.5086], ["N", 0.8333, 0.6667, 0.5086], ["N", 0.8333, 0.1667, 0.5086], ["Ga", 0.0, 0.5, 0.4685], ["Ga", 0.1667, 0.8333, 0.4685], ["Ga", 0.0, 0.0, 0.4685], ["Ga", 0.1667, 0.3333, 0.4685], ["Ga", 0.3333, 0.6667, 0.4685], ["Ga", 0.3333, 0.1667, 0.4685], ["Ga", 0.5, 0.5, 0.4685], ["Ga", 0.6667, 0.8333, 0.4685], ["Ga", 0.5, 0.0, 0.4685], ["Ga", 0.6667, 0.3333, 0.4685], ["Ga", 0.8333, 0.6667, 0.4685], ["Ga", 0.8333, 0.1667, 0.4685], ["N", 0.1667, 0.6667, 0.4554], ["N", 0.3333, 1.0, 0.4554], ["N", 0.1667, 0.1667, 0.4554], ["N", 0.3333, 0.5, 0.4554], ["N", 0.5, 0.8333, 0.4554], ["N", 0.5, 0.3333, 0.4554], ["N", 0.6667, 0.6667, 0.4554], ["N", 0.8333, 1.0, 0.4554], ["N", 0.6667, 0.1667, 0.4554], ["N", 0.8333, 0.5, 0.4554], ["N", 0.0, 0.8333, 0.4554], ["N", 1.0, 0.3333, 0.4554], ["Ga", 0.1667, 0.6667, 0.4153], ["Ga", 0.3333, 1.0, 0.4153], ["Ga", 0.1667, 0.1667, 0.4153], ["Ga", 0.3333, 0.5, 0.4153], ["Ga", 0.5, 0.8333, 0.4153], ["Ga", 0.5, 0.3333, 0.4153], ["Ga", 0.6667, 0.6667, 0.4153], ["Ga", 0.8333, 1.0, 0.4153], ["Ga", 0.6667, 0.1667, 0.4153], ["Ga", 0.8333, 0.5, 0.4153], ["Ga", 0.0, 0.8333, 0.4153], ["Ga", 1.0, 0.3333, 0.4153], ["N", 0.0, 0.5, 0.4022], ["N", 0.1667, 0.8333, 0.4022], ["N", 0.0, 0.0, 0.4022], ["N", 0.1667, 0.3333, 0.4022], ["N", 0.3333, 0.6667, 0.4022], ["N", 0.3333, 0.1667, 0.4022], ["N", 0.5, 0.5, 0.4022], ["N", 0.6667, 0.8333, 0.4022], ["N", 0.5, 0.0, 0.4022], ["N", 0.6667, 0.3333, 0.4022], ["N", 0.8333, 0.6667, 0.4022], ["N", 0.8333, 0.1667, 0.4022], ["Ga", 0.0, 0.5, 0.3621], ["Ga", 0.1667, 0.8333, 0.3621], ["Ga", 0.0, 0.0, 0.3621], ["Ga", 0.1667, 0.3333, 0.3621], ["Ga", 0.3333, 0.6667, 0.3621], ["Ga", 0.3333, 0.1667, 0.3621], ["Ga", 0.5, 0.5, 0.3621], ["Ga", 0.6667, 0.8333, 0.3621], ["Ga", 0.5, 0.0, 0.3621], ["Ga", 0.6667, 0.3333, 0.3621], ["Ga", 0.8333, 0.6667, 0.3621], ["Ga", 0.8333, 0.1667, 0.3621], ["N", 0.1667, 0.6667, 0.3489], ["N", 0.3333, 1.0, 0.3489], ["N", 0.1667, 0.1667, 0.3489], ["N", 0.3333, 0.5, 0.3489], ["N", 0.5, 0.8333, 0.3489], ["N", 0.5, 0.3333, 0.3489], ["N", 0.6667, 0.6667, 0.3489], ["N", 0.8333, 1.0, 0.3489], ["N", 0.6667, 0.1667, 0.3489], ["N", 0.8333, 0.5, 0.3489], ["N", 0.0, 0.8333, 0.3489], ["N", 1.0, 0.3333, 0.3489], ["H", 0.3333, 1.0, 0.328], ["H", 0.1667, 0.1667, 0.328], ["H", 0.3333, 0.5, 0.328], ["H", 0.5, 0.8333, 0.328], ["H", 0.6667, 0.6667, 0.328], ["H", 0.6667, 0.1667, 0.328], ["H", 0.8333, 0.5, 0.328], ["H", 0.0, 0.8333, 0.328], ["H", 1.0, 0.3333, 0.328], ["Ga", 0.0014, 0.501, 0.9986], ["Ga", 0.1692, 0.8334, 0.0012], ["Ga", 0.0014, 0.0015, 0.9992], ["Ga", 0.1665, 0.3358, 0.0013], ["Ga", 0.3341, 0.6682, 0.0021], ["Ga", 0.3324, 0.1681, 0.0005], ["Ga", 0.4989, 0.4977, 0.0035], ["Ga", 0.6633, 0.8294, 0.9992], ["Ga", 0.5015, 0.0049, 0.0], ["Ga", 0.6678, 0.3324, 0.0008], ["Ga", 0.8336, 0.6698, 0.9976], ["Ga", 0.8322, 0.1652, 0.0009], ["N", 0.1655, 0.665, 0.0136], ["N", 0.3342, 0.0028, 0.0134], ["N", 0.1662, 0.168, 0.0135], ["N", 0.3313, 0.501, 0.0146], ["N", 0.5013, 0.8377, 0.0133], ["N", 0.5002, 0.3308, 0.0138], ["N", 0.6685, 0.6661, 0.0134], ["N", 0.8325, 0.9964, 0.0121], ["N", 0.6668, 0.1658, 0.0143], ["N", 0.8355, 0.5039, 0.0117], ["N", 0.0016, 0.8347, 0.0119], ["N", 0.9986, 0.3344, 0.013], ["Ga", 0.166, 0.6658, 0.0534], ["Ga", 0.334, 0.0006, 0.0533], ["Ga", 0.1665, 0.1666, 0.0533], ["Ga", 0.3325, 0.5001, 0.0541], ["Ga", 0.5009, 0.8347, 0.0532], ["Ga", 0.5, 0.3323, 0.0536], ["Ga", 0.668, 0.6674, 0.0532], ["Ga", 0.8331, 0.9991, 0.0527], ["Ga", 0.6663, 0.1661, 0.0536], ["Ga", 0.8341, 0.5013, 0.0524], ["Ga", 0.9997, 0.8334, 0.0526], ["Ga", 0.9997, 0.334, 0.0531], ["N", 0.0, 0.5, 0.0663], ["N", 0.1667, 0.8333, 0.0663], ["N", 0.0, 0.0, 0.0663], ["N", 0.1667, 0.3333, 0.0663], ["N", 0.3333, 0.6667, 0.0663], ["N", 0.3333, 0.1667, 0.0663], ["N", 0.5, 0.5, 0.0663], ["N", 0.6667, 0.8333, 0.0663], ["N", 0.5, 0.0, 0.0663], ["N", 0.6667, 0.3333, 0.0663], ["N", 0.8333, 0.6667, 0.0663], ["N", 0.8333, 0.1667, 0.0663], ["Ga", 0.0, 0.5, 0.1064], ["Ga", 0.1667, 0.8333, 0.1064], ["Ga", 0.0, 0.0, 0.1064], ["Ga", 0.1667, 0.3333, 0.1064], ["Ga", 0.3333, 0.6667, 0.1064], ["Ga", 0.3333, 0.1667, 0.1064], ["Ga", 0.5, 0.5, 0.1064], ["Ga", 0.6667, 0.8333, 0.1064], ["Ga", 0.5, 0.0, 0.1064], ["Ga", 0.6667, 0.3333, 0.1064], ["Ga", 0.8333, 0.6667, 0.1064], ["Ga", 0.8333, 0.1667, 0.1064], ["N", 0.1667, 0.6667, 0.1196], ["N", 0.3333, 1.0, 0.1196], ["N", 0.1667, 0.1667, 0.1196], ["N", 0.3333, 0.5, 0.1196], ["N", 0.5, 0.8333, 0.1196], ["N", 0.5, 0.3333, 0.1196], ["N", 0.6667, 0.6667, 0.1196], ["N", 0.8333, 1.0, 0.1196], ["N", 0.6667, 0.1667, 0.1196], ["N", 0.8333, 0.5, 0.1196], ["N", 0.0, 0.8333, 0.1196], ["N", 1.0, 0.3333, 0.1196], ["Ga", 0.1667, 0.6667, 0.1597], ["Ga", 0.3333, 1.0, 0.1597], ["Ga", 0.1667, 0.1667, 0.1597], ["Ga", 0.3333, 0.5, 0.1597], ["Ga", 0.5, 0.8333, 0.1597], ["Ga", 0.5, 0.3333, 0.1597], ["Ga", 0.6667, 0.6667, 0.1597], ["Ga", 0.8333, 1.0, 0.1597], ["Ga", 0.6667, 0.1667, 0.1597], ["Ga", 0.8333, 0.5, 0.1597], ["Ga", 0.0, 0.8333, 0.1597], ["Ga", 1.0, 0.3333, 0.1597], ["N", 0.0, 0.5, 0.1728], ["N", 0.1667, 0.8333, 0.1728], ["N", 0.0, 0.0, 0.1728], ["N", 0.1667, 0.3333, 0.1728], ["N", 0.3333, 0.6667, 0.1728], ["N", 0.3333, 0.1667, 0.1728], ["N", 0.5, 0.5, 0.1728], ["N", 0.6667, 0.8333, 0.1728], ["N", 0.5, 0.0, 0.1728], ["N", 0.6667, 0.3333, 0.1728], ["N", 0.8333, 0.6667, 0.1728], ["N", 0.8333, 0.1667, 0.1728], ["Ga", 0.0, 0.5, 0.2129], ["Ga", 0.1667, 0.8333, 0.2129], ["Ga", 0.0, 0.0, 0.2129], ["Ga", 0.1667, 0.3333, 0.2129], ["Ga", 0.3333, 0.6667, 0.2129], ["Ga", 0.3333, 0.1667, 0.2129], ["Ga", 0.5, 0.5, 0.2129], ["Ga", 0.6667, 0.8333, 0.2129], ["Ga", 0.5, 0.0, 0.2129], ["Ga", 0.6667, 0.3333, 0.2129], ["Ga", 0.8333, 0.6667, 0.2129], ["Ga", 0.8333, 0.1667, 0.2129], ["N", 0.1667, 0.6667, 0.226], ["N", 0.3333, 1.0, 0.226], ["N", 0.1667, 0.1667, 0.226], ["N", 0.3333, 0.5, 0.226], ["N", 0.5, 0.8333, 0.226], ["N", 0.5, 0.3333, 0.226], ["N", 0.6667, 0.6667, 0.226], ["N", 0.8333, 1.0, 0.226], ["N", 0.6667, 0.1667, 0.226], ["N", 0.8333, 0.5, 0.226], ["N", 0.0, 0.8333, 0.226], ["N", 1.0, 0.3333, 0.226], ["H", 0.3333, 1.0, 0.2469], ["H", 0.1667, 0.1667, 0.2469], ["H", 0.3333, 0.5, 0.2469], ["H", 0.5, 0.8333, 0.2469], ["H", 0.6667, 0.6667, 0.2469], ["H", 0.6667, 0.1667, 0.2469], ["H", 0.8333, 0.5, 0.2469], ["H", 0.0, 0.8333, 0.2469], ["H", 1.0, 0.3333, 0.2469], ["O", 0.331, 0.5054, 0.9192], ["O", 0.8022, 0.8536, 0.8277], ["O", 0.0357, 0.0964, 0.6634], ["O", 0.8285, 0.814, 0.6604], ["Ta", 0.7109, 0.2035, 0.9394], ["O", 0.3299, 0.303, 0.657], ["O", 0.6842, 0.3412, 0.6124], ["O", 0.8582, 0.1436, 0.8087], ["Ta", 0.4848, 0.6214, 0.944], ["Ta", 0.4427, 0.4791, 0.6712], ["Ta", 0.2889, 0.5996, 0.8911], ["O", 0.6064, 0.7718, 0.8686], ["O", 0.1874, 0.991, 0.657], ["Nb", 0.8104, 0.7123, 0.9222], ["Nb", 0.9985, 0.9113, 0.6761], ["O", 0.7794, 0.3006, 0.7581], ["O", 0.9869, 0.9682, 0.7123], ["O", 0.088, 0.2629, 0.7121], ["O", 0.9746, 0.1171, 0.7655], ["O", 0.6286, 0.5388, 0.6638], ["O", 0.836, 0.1929, 0.6137], ["O", 0.8383, 0.6998, 0.9601], ["O", 0.8058, 0.7061, 0.8814], ["O", 0.3697, 0.0766, 0.7866], ["Nb", 0.7199, 0.4058, 0.7458], ["O", 0.7738, 0.0446, 0.8718], ["O", 0.1107, 0.8152, 0.8102], ["O", 0.6442, 0.0396, 0.9168], ["O", 0.62, 0.5998, 0.9216], ["O", 0.2094, 0.8294, 0.9646], ["O", 0.5149, 0.2971, 0.7471], ["O", 0.3519, 0.5349, 0.8617], ["Ta", 0.1633, 0.1605, 0.6339], ["O", 0.305, 0.6609, 0.8081], ["O", 0.813, 0.1609, 0.9638], ["O", 0.2093, 0.0566, 0.7485], ["O", 0.8565, 0.3366, 0.9183], ["O", 0.8238, 0.4919, 0.7142], ["O", 0.8207, 0.6265, 0.8265], ["Nb", 0.1949, 0.9123, 0.7783], ["O", 0.256, 0.3003, 0.7495], ["O", 0.485, 0.6608, 0.6549], ["Nb", 0.1383, 0.1833, 0.9412], ["Nb", 0.19, 0.5863, 0.7769], ["O", 0.1795, 0.8297, 0.6102], ["O", 0.8082, 0.8876, 0.9172], ["O", 0.1202, 0.602, 0.6594], ["O", 0.3117, 0.164, 0.9622], ["O", 0.4604, 0.48, 0.9669], ["O", 0.3611, 0.8544, 0.6565], ["O", 0.1038, 0.3926, 0.7828], ["O", 0.5313, 0.6261, 0.8238], ["O", 0.0128, 0.128, 0.8426], ["O", 0.0177, 0.5113, 0.9607], ["Nb", 0.4421, 0.7286, 0.8364], ["O", 0.6624, 0.3061, 0.9641], ["O", 0.4414, 0.3571, 0.8016], ["O", 0.0079, 0.5653, 0.7841], ["Ta", 0.6708, 0.9055, 0.8986], ["O", 0.5681, 0.2374, 0.9158], ["Nb", 0.9837, 0.5582, 0.6886], ["Ta", 0.7041, 0.6617, 0.8491], ["O", 0.761, 0.5495, 0.7718], ["O", 0.0949, 0.4795, 0.8908], ["O", 0.1719, 0.1402, 0.7969], ["O", 0.4737, 0.772, 0.9155], ["O", 0.4925, 0.0111, 0.961], ["O", 0.0122, 0.7422, 0.6864], ["O", 0.3125, 0.1327, 0.6134], ["Ta", 0.9236, 0.6708, 0.7928], ["O", 0.414, 0.4626, 0.7095], ["O", 0.0308, 0.0161, 0.6114], ["O", 0.6739, 0.8213, 0.6126], ["O", 0.0219, 0.0262, 0.9611], ["O", 0.859, 0.398, 0.6662], ["O", 0.2066, 0.685, 0.9193], ["Ta", 0.3088, 0.6677, 0.6497], ["O", 0.1574, 0.3251, 0.9632], ["O", 0.4761, 0.0172, 0.6114], ["O", 0.5691, 0.4757, 0.8573], ["O", 0.5296, 0.528, 0.6127], ["Nb", 0.3943, 0.1395, 0.9284], ["O", 0.0769, 0.9662, 0.8796], ["Ta", 0.3448, 0.8341, 0.9424], ["O", 0.2761, 0.1916, 0.9115], ["Nb", 0.12, 0.1356, 0.8743], ["O", 0.2163, 0.3701, 0.8241], ["O", 0.9823, 0.4899, 0.6102], ["O", 0.0472, 0.1803, 0.9088], ["Nb", 0.3631, 0.2329, 0.7708], ["O", 0.2381, 0.7848, 0.764], ["Nb", 0.7777, 0.0022, 0.8338], ["Ta", 0.0814, 0.1227, 0.7371], ["O", 0.8191, 0.6678, 0.6119], ["O", 0.2672, 0.5079, 0.6781], ["Nb", 0.3933, 0.4023, 0.8359], ["O", 0.5787, 0.9106, 0.8257], ["O", 0.2929, 0.5752, 0.7473], ["O", 0.9901, 0.8193, 0.7677], ["O", 0.6247, 0.7816, 0.963], ["Nb", 0.2309, 0.4485, 0.7162], ["Ta", 0.0096, 0.5226, 0.9229], ["Ta", 0.3123, 0.9633, 0.6313], ["O", 0.0946, 0.5212, 0.7127], ["Nb", 0.8376, 0.3484, 0.6285], ["O", 0.3539, 0.6828, 0.9639], ["Ta", 0.6825, 0.6788, 0.6318], ["Ta", 0.0643, 0.2216, 0.8028], ["O", 0.3503, 0.7602, 0.8661], ["O", 0.306, 0.6486, 0.6127], ["O", 0.1683, 0.3057, 0.6131], ["O", 0.3035, 0.2389, 0.8576], ["O", 0.3376, 0.9618, 0.9156], ["O", 0.9251, 0.6246, 0.9154]]}, "definitions": "The barrier for holes is the channel's valence edge less the insulator's, and that for electrons is the insulator's conduction edge less the channel's. By our own rule, the glass's valence edge passes over one filled level for every 20 anions, which in oxides usually puts it 0.2 to 0.7 eV under the highest, and with nitrogen can put it further. Its conduction edge passes over up to as many empty levels that are spread over fewer than ten atoms.", "run_times": ["r²SCAN and HSE06 on the channel's crystal (4 atoms): 11 s on 16 vCPUs (Intel Xeon).", "melt, quench and vibrations of the glass with PET-MAD, 6 runs (98 atoms): 1,525 to 1,622 s each on 4 vCPUs (AMD EPYC).", "r²SCAN relaxation of the glass in the DFT code, 6 runs (98 atoms): 204 to 607 s each on 16 vCPUs (AMD EPYC, Intel Xeon).", "levels of the glass in the DFT code, once with HSE06 and twice with dielectric-dependent PBE0, 6 runs (98 atoms): 235 to 574 s each on 16 vCPUs (AMD EPYC, Intel Xeon).", "melt and quench of the insulator on the channel with PET-MAD, 10 runs (282 atoms): 754 to 1,486 s each on 16 vCPUs (AMD EPYC, Intel Xeon).", "r²SCAN relaxation of the stack in the DFT code, 10 runs (372 atoms): 344 to 910 s each on 16 vCPUs (AMD EPYC, Intel Xeon)."]}